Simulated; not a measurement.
{"formula": "LaPt2Ge2", "space_group": "P4/nmm", "property": "surface energy and work function", "of": {"face": "(0 0 1)", "terminations": ["La, with Pt at 1.24 Å beneath it as cut", "Ge, with 2 Pt at 1.27 Å beneath it as cut"]}, "method": {"name": "r²SCAN on a slab", "program": "dft", "known_error": "In our r²SCAN tests, work functions were 0.2 eV too low on average and up to 0.7 (37 faces of 16 crystals), and five elements' mean surface energies within 21% of measurement; compounds' are untested."}, "notes": ["The surface stress is rough: in our test on one face of a metal, it went from 0.8 to 1.9 N/m with the mesh and the thickness.", "The cut breaks 20.4 La–Ge (3.37 Å), 20.4 La–Pt (3.36 Å) and 5.1 Pt–Ge (2.50 Å) bonds per nm², for the two new faces together.", "The slab's two sides differ, so its energy and stress are their means, and any pair of numbers is in the order of the terminations.", "The slab is bare and stoichiometric. A learned potential (PET-OMat) chose its cut and starting positions, from which r²SCAN relaxed it, with its middle held. A reconstruction may have been missed, and no other thickness was tried.", "The values leave out spin–orbit coupling.", "The remaining notes are on the crystal's structure and ground state.", "A real form can lie above another if it is made at high pressure or temperature. DFT can also misrank two forms, as r²SCAN puts rutile above anatase, and hcp Co above bcc."], "caution": "The crystal's structure or ground state is in some doubt; see the notes after the results.", "values": {"mean_surface_energy_J_per_m2": 1.41, "work_function_eV": [2.43, 4.58], "mean_tensile_surface_stress_averaged_over_directions_N_per_m": 0.5, "outer_atoms_move_out_from_slab_middle_A": [{"La": -0.19}, {"Ge": -0.19}]}, "structure": {"origin_choice": 2, "cell": {"a": 4.424, "c": 9.946}, "sites": [["La", "2c", 0.25, 0.25, 0.2547], ["Pt", "2a", 0.75, 0.25, 0], ["Pt", "2c", 0.25, 0.25, 0.6208], ["Ge", "2b", 0.75, 0.25, 0.5], ["Ge", "2c", 0.25, 0.25, 0.8719]], "relaxed_in": "r²SCAN", "starting_structure": "a calculated one from the Materials Project", "slab": {"atoms": 20, "thickness_A": 19.9, "surface_cell": {"a": 4.42, "b": 4.42, "gamma": 90.0}}}, "ground_state": {"method": "r²SCAN", "program": "dft", "energy_above_hull_meV_per_atom": 12, "magnetic_order": "none"}, "notes_on_the_results": {"notes": ["The remaining notes are on the crystal's structure and ground state.", "The crystal lies 12 meV per atom above another structure of this formula, one from the Materials Project in space group P2_1/c."]}, "run_times": {"this_property": ["The learned potential PET-OMat, first guess at the structure, which DFT may not use (10 atoms): 9 s on 4 vCPUs (AMD EPYC).", "The learned potential PET-OMat, screening and relaxations of candidate slabs, 4 runs (at most 112 atoms): from 29 s (1 face) to 3.9 min (13 faces) on 16 vCPUs (AMD EPYC), summing to 6.5 min.", "r²SCAN relaxation in a fixed cell, 4 runs (cell with vacuum): from 25 s (20 atoms, 81 k-points, 4 steps) to 78 s (30 atoms, 36 k-points, 6 steps) on 16 vCPUs (AMD EPYC), summing to 3.3 min.", "r²SCAN single point, 7 runs: from 13 s (10 atoms, 1,183 k-points) to 56 s (30 atoms, 78 k-points, cell with vacuum) on 16 vCPUs (AMD EPYC), summing to 3.9 min.", "Together these used 3.7 vCPU-hours.", "These runs were for 4 cuts of its faces together."]}}